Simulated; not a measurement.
{"formula": "Ti6AuGa5", "space_group": "Immm", "property": "orbital make-up of the electronic states", "method": {"name": "r²SCAN, with Löwdin's projections of the states", "program": "our DFT code", "known_error": "In our tests on 61 crystals, our DFT code and VASP agreed within 0.05 eV on a centre and 1 point on a share nine times in ten, but another choice of orbitals often changes a share by 10 to 60% of itself, and typically moves a centre by 0.1 eV, or by 0.3 for an early metal's d and 0.7 for a metal's p."}, "notes": ["Our DFT code projects the states on free atoms' orbitals, made orthogonal by Löwdin's method, and our own script averages over energy, so counts and shares are approximate.", "A shell's centre is the mean energy of the middle 80% of its filled states, over all its element's atoms, and its marks are the means around their 10% and 90% points. Its count includes its share of the bonds, so a formally empty shell has one too.", "Energies are from the Fermi level, and states are counted down to −12 eV, or −17 for Ti 3d, Ga 4s and Ga 4p. A shell may have gaps between its marks, so its centre is a mean and needn't be a level. Weight in a distant band can pull a mark far out, and the centre too.", "Densities of states are of both spins, and are converged to about 5%, except beside narrow peaks and in dips. Those at the Fermi level are averaged over about 0.1 eV, so beside a steep edge they take in its tail.", "The rest of the states lies in shells that aren't named, such as most elements' outer s, or in no orbital, as between the atoms. Most metals' empty p shells aren't projected on, so their neighbours' counts and shares take in part of that weight.", "These states are calculated without spin–orbit coupling, which would split Au 5d.", "The remaining notes are on the crystal's structure and ground state.", "r²SCAN can give a metal moments that are too large, or that the real one lacks, and can choose the wrong order."], "caution": "The crystal's structure or ground state is in some doubt; see the notes after the results.", "values": {"filled_shells": {"Ti 3d": {"electrons_per_atom": 2.9, "centre_eV": -1.56, "lower_mark_eV": -4.7, "upper_mark_eV": -0.3}, "Au 5d": {"electrons_per_atom": 9.5, "centre_eV": -5.46, "lower_mark_eV": -6.2, "upper_mark_eV": -3.9}, "Ga 4s": {"electrons_per_atom": 1.1, "centre_eV": -6.95, "lower_mark_eV": -9.5, "upper_mark_eV": -3.1}, "Ga 4p": {"electrons_per_atom": 2.5, "centre_eV": -3.22, "lower_mark_eV": -7.4, "upper_mark_eV": -1.0}}, "states_at_the_fermi_level_per_eV_per_atom": 0.45, "mean_states_per_eV_per_atom_in_ranges_from_the_fermi_level": {"−1.5 to 0 eV": 0.73, "−0.3 to 0 eV": 0.63, "0 to 0.3 eV": 0.53, "0 to 1.5 eV": 0.68}, "shares_at_the_fermi_level_percent": {"Ti 3d": 79, "Ga 4p": 13, "Au 5d": 2, "Ga 4s": 1, "the rest": 5}, "states_at_the_fermi_level_per_eV_per_atom_of_its_element": {"Ti 3d": 0.72, "Au 5d": 0.11, "Ga 4s": 0.012, "Ga 4p": 0.14}}, "structure": {"cell": {"a": 3.949, "b": 8.028, "c": 11.908}, "sites": [["Ti", "4g", 0, 0.2615, 0], ["Ti", "8l", 0, 0.243, 0.3319], ["Au", "2b", 0, 0.5, 0.5], ["Ga", "2c", 0.5, 0.5, 0], ["Ga", "4i", 0, 0, 0.1609], ["Ga", "4j", 0.5, 0, 0.3287]], "relaxed_in": "r²SCAN", "starting_structure": "a calculated one from the Open Quantum Materials Database"}, "ground_state": {"method": "r²SCAN", "program": "our DFT code", "energy_above_hull_meV_per_atom": 0, "magnetic_order": "antiferromagnetic", "kind_of_order_is_decided_in_this_method": false}, "notes_on_the_results": {"notes": ["Within 1.5 eV of the Fermi level the density of states, per eV and atom and averaged over about 0.1 eV, is highest (1.07) at the upper end of that range. Within 1.5 eV of the Fermi level it is lowest (0.45) at +0.05 eV.", "The remaining notes are on the crystal's structure and ground state.", "The magnetic order is undecided, since the lowest states are too close to rank with confidence.", "In its magnetic order, a distortion strains the crystal by up to 0.5%, which is averaged out in the structure that is given."]}, "run_times": {"this_property": ["Our DFT code, r²SCAN single point with density of states, 2 runs (24 atoms, 180 k-points, 900-point k-mesh for the density of states, spin-polarised): 10 to 12 min each on 16 vCPUs (AMD EPYC)."]}}